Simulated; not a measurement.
{"formula": "CaNiZnGe2", "space_group": "I-4m2", "property": "optical response and colour of a metal", "method": {"name": "r²SCAN", "program": "dft", "known_error": "In our tests on 21 metals, its reflectance near 633 nm missed the measured one by 4 percentage points in the median, but by 19 to 28 in copper, TiN and AuAl₂, and in an earlier test by 38 in VN."}, "notes": ["The spectrum is that of independent particles, without local fields or spin–orbit coupling. The free electrons' damping isn't calculated, but taken as 0.1 eV. The transitions between bands are smeared by 0.1 eV, and their lifetimes, which would smooth peaks and dips, are left out.", "A reflectance is a flat surface's at normal incidence, and the colour is that of its mirror reflection in daylight. They and ε are means over polarisations. The film is free-standing and has that mean ε, and the sunlight is AM1.5G. The sphere is far smaller than the wavelength, and a value for a range is a mean over photon energy. The dip is the lowest clear local minimum from 390 to 750 nm, and its place is only rough.", "The lowest plasmon is taken as the first energy at which ε₁ rises through zero with an ε₂ under 2, or under 5 if that zero is sharp. The strongest peak of energy loss can lie far higher. Over 8 eV ε₁ often grazes zero, so the plasmon can be many eV wide, and another zero could have counted. Its energy hasn't been tested against measurement."], "structure": {"cell": {"a": 4.086, "c": 10.379}, "sites": [["Ca", "2a", 0, 0, 0], ["Ni", "2c", 0, 0.5, 0.25], ["Zn", "2d", 0, 0.5, 0.75], ["Ge", "4e", 0, 0, 0.3793]], "relaxed_in": "r²SCAN", "starting_structure": "a calculated one from the Alexandria database"}, "values": {"unscreened_plasma_energy_of_free_electrons_eV": 4.9, "least_unscreened_plasma_energy_over_polarisations_eV": 4.72, "polarisation_of_plasmon_and_onset": "none, as they are those of the mean ε", "lowest_plasmon_eV": 14.97, "interband_onset_eV": null, "reflectance_percent": {"450 nm": 52, "550 nm": 40, "633 nm": 36, "650 nm": 36}, "permittivity_at_633_nm": {"ε1": 4.8, "ε2": 11}, "dip_in_reflectance": {"wavelength_nm": 640, "reflectance_percent": 36}, "interband_ε2": {"0.5 eV": 34, "0.75 eV": 27, "1 eV": 17, "1.25 eV": 11, "1.5 eV": 8.0, "2 eV": 11, "3 eV": 14, "5 eV": 8.8}, "colour_CIELAB": {"L*": 70, "a*": 0, "b*": -11, "C*": 11}, "sunlight_absorbed_by_an_opaque_piece_percent": 48, "daylight_through_a_10_nm_film_percent": 34, "width_of_hyperbolic_range_eV": 0.0, "absorption_of_a_small_sphere_in_water_um2_per_um3": {"400 to 700 nm": 13, "700 to 1350 nm": 11}, "mean_interband_ε2_from_800_to_2500_nm": 19}, "ground_state": {"method": "r²SCAN", "program": "dft", "energy_above_hull_meV_per_atom": 18, "magnetic_order": "none"}, "notes_on_the_results": {"notes": ["The free electrons' plasma energy is 4.90 eV (4.7 across c and 5.2 along c). The mean ε₁ first rises through zero at 1.54 eV, but with an ε₂ of 8.5 that is too damped to count as a plasmon. The lowest zero that is sharp, or has little loss, is the plasmon at 14.97 eV.", "Up to 8 eV, the mean ε₂ of the transitions between bands has local peaks of 18 at 2.7 eV and 14 at 4.1 eV. It is already over 1 at 0.3 eV, the lowest energy that is looked at, so no onset is given. A clear window, in which it stays under 1 just above the plasmon, is looked for only where the plasmon lies under 5 eV.", "At 633 nm, by axis, ε is 4.9 + 6.9i across c and 4.7 + 21i along c. Depending on the polarisation, it reflects 29% across c and 51% along c, a contrast of 22 points.", "Between 0.5 and 5 eV, a small sphere of it in water absorbs with its most prominent peak at 1.53 eV, where its cross-section for each volume is 17 μm² per μm³ and ε is −2.6 + 7.7i for the polarisation that absorbs most. By 5 eV that cross-section has risen further, to 53. The sphere's plasmon needs ε₁ near −3.5 and a small ε₂.", "From 2.52 eV to 3.49 eV, ε₁ is negative for one polarisation and positive for another, and that is the widest of several such stretches. But to count as hyperbolic it has to be larger in size than ε₂ in both, and no such range is 0.05 eV wide. Within that stretch it comes nearest at 2.76 eV, where ε is 5.0 + 19i across c and −4.6 + 18i along c."]}, "run_times": {"this_property": ["r²SCAN single point with independent-particle optics (5 atoms, 864 k-points, 72 bands, k·p interpolation between the k-points): 54 s on 4 vCPUs (AMD EPYC)."]}}